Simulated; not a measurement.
{"formula": "SrPdSn", "space_group": "C2/m", "property": "Bader charges", "method": {"name": "r²SCAN, with Bader's analysis of the density", "program": "our DFT code", "known_error": "In our tests on over 100 crystals, our DFT code's and VASP's mean charges of an element differed by 0.01 e in the median, and by about 0.3 e at most, in perchlorates, where our DFT code's match a calculation with all the electrons."}, "notes": ["A Bader charge is not an oxidation state: in a salt it's usually smaller, and in an alloy it also counts how the atoms share the space.", "Our own script averages the atoms' charges, and gives any maximum of the density on a bond between two like atoms of a non-metal or metalloid to those atoms.", "Electrons between the atoms, as in an electride, count as an atom's unless the density has a maximum there.", "The values leave out spin–orbit coupling."], "values": {"mean_charges_e": {"Sr": 1.38, "Pd": -0.99, "Sn": -0.39}, "mean_basin_volumes_Å3": {"Sr": 20.6, "Pd": 26.4, "Sn": 33.1}}, "structure": {"cell": {"a": 12.043, "b": 4.701, "c": 5.741, "beta": 99.6}, "sites": [["Sr", "4i", 0.1185, 0, 0.3216], ["Pd", "4i", 0.2025, 0, 0.8656], ["Sn", "4i", 0.4027, 0, 0.1713]], "relaxed_in": "r²SCAN", "starting_structure": "a calculated one from the Alexandria database"}, "ground_state": {"method": "r²SCAN", "program": "our DFT code", "energy_above_hull_meV_per_atom": 21, "magnetic_order": "none"}, "notes_on_the_results": {"notes": ["The remaining notes are on the crystal's structure and ground state.", "The crystal lies 21 meV per atom above another structure of this formula, one from Alexandria in space group P2_1/c."]}, "run_times": {"this_property": ["Our DFT code, r²SCAN single point with Bader charges (6 atoms, 576 k-points): 40 s on 4 vCPUs (Intel Xeon)."]}}